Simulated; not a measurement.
{"formula": "ZrTaS4", "space_group": "C2/m", "property": "electric field gradients and quadrupole couplings", "method": {"name": "r²SCAN+rVV10", "program": "dft", "known_error": "In our tests on 74 crystals, 83 quadrupole couplings of various elements lay typically 10% from the measured ones, and within 25% four times in five, though small ones can be far off."}, "notes": ["The gradients are for atoms at rest. Vzz is the tensor's principal value of largest size. A coupling is the size of eQVzz/h, for the isotope's tabulated quadrupole moment Q (Stone, IAEA, INDC(NDS)-0833, 2021). A site's number counts its element's sites in the structure's order.", "Spin–orbit coupling is left out, which can move the gradients at and beside Ta. In our tests it moved some heavy elements' by next to nothing, and Bi's in Bi₂Se₃ by over half."], "caution": "Some of these results are doubtful; see the notes after them.", "structure": {"cell": {"a": 13.25, "b": 3.495, "c": 6.097, "beta": 116.99}, "sites": [["Zr", "2a", 0, 0, 0], ["Ta", "2d", 0, 0.5, 0.5], ["S", "4i", 0.1255, 0, 0.7813], ["S", "4i", 0.3729, 0, 0.6953]], "relaxed_in": "r²SCAN+rVV10", "starting_structure": "a calculated one from the Alexandria database"}, "values": {"sites": {"Zr": {"Vzz_1e21_V_per_m2": -3.4, "asymmetry": 0.43, "isotope": "91Zr", "quadrupole_coupling_size_MHz": 14.5, "highest_NQR_line_MHz": 4.19}, "Ta": {"Vzz_1e21_V_per_m2": -12.8, "asymmetry": 0.53, "isotope": "181Ta", "quadrupole_coupling_size_MHz": 981, "highest_NQR_line_MHz": 204}, "S1": {"Vzz_1e21_V_per_m2": 1.62, "asymmetry": 0.91, "Vzz_axis": "along b", "isotope": "33S", "quadrupole_coupling_size_MHz": 2.72, "highest_NQR_line_MHz": 1.53}, "S2": {"Vzz_1e21_V_per_m2": 1.34, "asymmetry": 0.15, "Vzz_axis": "at 14° to its shortest bond (to Ta)", "isotope": "33S", "quadrupole_coupling_size_MHz": 2.25, "highest_NQR_line_MHz": 1.13}}}, "ground_state": {"method": "r²SCAN+rVV10", "program": "dft", "energy_above_hull_meV_per_atom": 43, "magnetic_order": "none"}, "notes_on_the_results": {"notes": ["By Löwdin's projections, S1's p orbital along the axis of Vzz holds 1.48 electrons, and the two across it 1.52 each on average; S2's p orbital along the axis of Vzz holds 1.50 electrons, and the two across it 1.53 each on average. These counts move charge from anions to cations, so they compare only between sites with like neighbours, and to about 0.03 electron. In our tests an imbalance of under 0.2 electron followed the gradient poorly.", "At Zr and Ta, a coarser mesh of k-points may change the gradient by up to a quarter, or by 0.04 × 10²¹ V/m² where it is small.", "Where the asymmetry is near 1, Vzz's sign and axis say little."]}, "run_times": {"this_property": ["r²SCAN+rVV10 single point with electric field gradients, 2 runs (6 atoms): 10 s (1,536 k-points) and 19 s (3,136 k-points) on 16 vCPUs (AMD EPYC).", "r²SCAN+rVV10 single point (6 atoms, 768 k-points): 10 s on 16 vCPUs (AMD EPYC).", "Together these used 10 vCPU-minutes."]}}